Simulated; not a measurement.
{"formula": "Y2Zr2O5Se2", "space_group": "I4/mmm", "property": "orbital make-up of the electronic states", "method": {"name": "r²SCAN, with Löwdin's projections of the states", "program": "our DFT code", "known_error": "In our tests on 61 crystals, our DFT code and VASP agreed within 0.05 eV on a centre and 1 point on a share nine times in ten, but another choice of orbitals often changes a share by 10 to 60% of itself, and typically moves a centre by 0.1 eV, or by 0.3 for an early metal's d and 0.7 for a metal's p."}, "notes": ["Our DFT code projects the states on free atoms' orbitals, made orthogonal by Löwdin's method, and our own script averages over energy, so counts and shares are approximate.", "A shell's centre is the mean energy of the middle 80% of its filled states, over all its element's atoms, and its marks are the means around their 10% and 90% points. Its count includes its share of the bonds, so a formally empty shell has one too.", "What a shell has below the lowest energy that is counted, as in the 2s bands of N, O and F, is left out, so its count can be short.", "Energies are from the valence-band top, and states are counted down to −12 eV. A shell may have gaps between its marks, so its centre is a mean and needn't be a level. Weight in a distant band can pull a mark far out, and the centre too.", "The shares of the highest filled and the lowest empty state are means over any states that are degenerate with them. Those within 0.3 eV can differ, since a flatter band nearby can outweigh that state.", "The rest of the states lies in shells that aren't named, such as most elements' outer s, or in no orbital, as between the atoms. Most metals' empty p shells aren't projected on, so their neighbours' counts and shares take in part of that weight.", "The d shell of Y is wide enough to take in part of the neighbours' states, so its weight in the filled states can be too high.", "These states are calculated without spin–orbit coupling, which would split Se 4p.", "The remaining notes are on the crystal's structure and ground state.", "The gap in r²SCAN is typically 20 to 30% too narrow, by our tests."], "structure": {"cell": {"a": 3.957, "c": 24.482}, "sites": [["Y", "4e", 0, 0, 0.3334], ["Zr", "4e", 0, 0, 0.08], ["O", "2a", 0, 0, 0], ["O", "8g", 0, 0.5, 0.1044], ["Se", "4e", 0, 0, 0.2069]], "relaxed_in": "r²SCAN", "starting_structure": "a calculated one from the Alexandria database"}, "values": {"filled_shells": {"Y 4d": {"electrons_per_atom": 1.4, "centre_eV": -3.23, "lower_mark_eV": -7.8, "upper_mark_eV": -0.9}, "Zr 4d": {"electrons_per_atom": 1.8, "centre_eV": -5.22, "lower_mark_eV": -5.9, "upper_mark_eV": -3.6}, "O 2p": {"electrons_per_atom": 4.9, "centre_eV": -4.39, "lower_mark_eV": -5.8, "upper_mark_eV": -2.9}, "Se 4p": {"electrons_per_atom": 4.7, "centre_eV": -1.81, "lower_mark_eV": -3.9, "upper_mark_eV": -0.6}}, "shares_within_0.3_eV_of_the_valence_band_top_percent": {"Se 4p": 85, "Y 4d": 8, "O 2p": 4, "the rest": 3}, "shares_within_0.3_eV_of_the_conduction_band_bottom_percent": {"Zr 4d": 82, "Y 4d": 15, "O 2p": 2, "the rest": 1}, "shares_of_the_highest_filled_state_percent": {"Se 4p": 90, "Y 4d": 5, "O 2p": 3, "the rest": 2}, "shares_of_the_lowest_empty_state_percent": {"Zr 4d": 83, "Y 4d": 16, "the rest": 1}}, "ground_state": {"method": "r²SCAN", "program": "our DFT code", "energy_above_hull_meV_per_atom": 43, "magnetic_order": "none"}, "run_times": {"this_property": ["Our DFT code, r²SCAN single point with density of states (11 atoms, 7×7×7 k-mesh, 14×14×14 k-mesh for the density of states): 23 s on 16 vCPUs (AMD EPYC)."]}}